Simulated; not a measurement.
{"defect": "a vacancy of O", "passivant": "H and F", "place": "2.2 Å into the amorphous InGaZnO₄ from interface 1, amorphous InGaZnO₄ under amorphous SiO₂", "stack": "amorphous SiO₂ on amorphous InGaZnO₄", "series": ["the passivants of one O vacancy (at O130, a vacancy of O) in a stack of amorphous SiO₂ on amorphous InGaZnO₄, by the passivant", "H and F at the O vacancy of amorphous InGaZnO₄ in a stack of amorphous SiO₂ on amorphous InGaZnO₄, by its depth at interface 1, amorphous InGaZnO₄ under amorphous SiO₂"], "model": "The clean cell has 245 atoms and is 11.0 × 11.0 Å in the plane. It repeats 14 Å of amorphous InGaZnO₄ and 12 Å of amorphous SiO₂, with no vacuum. The periodic stack has 14 Å of amorphous InGaZnO₄ and 12 Å of amorphous SiO₂, with two abrupt interfaces and no hydrogen. Both glasses were melted and quenched together, with walls to keep their cations from mixing, on the learned potential NEP89, and then annealed on the learned potential PET-MAD, while a restraint kept the layers from polarising along the normal. This one was chosen from 8 that r²SCAN relaxed, by their energies, gaps, built-in fields and odd coordinations. r²SCAN aged it by keeping whichever of 644 local disturbances lowered it, and relaxed its atoms and its period at a fixed area. The disorder of so small a cell leaves a built-in field of about 0.6 V/nm in the amorphous SiO₂, in r²SCAN. It is one model of many possible local structures.", "method": "Plane-wave PAW DFT in our DFT code, with waves that fade out about a cutoff of 510 eV and end at 561, the one k-point (¼, ¼, ¼) and 0.01 eV of Gaussian smearing. The meta-GGA r²SCAN and the screened hybrid HSE06 each relaxed all the atoms, at a fixed lattice. The learned potential PET-MAD, which knows no charge, relaxed 50 starts of the bare defect and 60 with the passivant, and proposed their forms. Rough neutral single points, and then the relaxed states' orbitals, suggested which charges could be stable with the Fermi level between about -0.2 and 2.9 eV on HSE06's scale below. No charge past ±4 was tried, nor past ±2 in a cell that differs from the clean one only by an O atom or an added H. r²SCAN relaxed the likeliest forms, and any that were built by rule, with the charge +2, +1 or 0 when bare and +2, +1 or 0 with the passivant. In each charge that the bare defect or the passivated one held, it also relaxed any new form among the lowest two that another learned potential found from those forms and 32 or more distortions. For the bare and the passivated defect that search had two rounds, whose starts and forms are counted together, repeats included. The second had more and other distortions, and handed up to twice as many forms to r²SCAN. In the end, in the model of the images, one Gaussian and its dipole were replaced, unless that gave a lower energy, by three Gaussian charges of either sign, at the defect's centre and 4 Å above and below it, which add up to its own and are fitted to the far atoms' potential. The forms were then ranked again. HSE06 relaxed the lowest of them, and further starts. Each charge's lowest state was then solved again with a free spin and a search for lower electronic states. A charge counts only if it stays at the defect, and its periodic images are removed by this study's own solution of Komsa and Pasquarello's model for layered dielectrics. The single points are only of the charges that HSE06 holds. So small a cell can't show a shallow level. A layer's band edges are calculated apart, in the same functional on a k-mesh, and lined up by the potential at its inner atoms. They are the bulk material's, and lack a thin layer's confinement, though a monolayer's are those of the lone sheet. A crystal's have r²SCAN's shift from spin–orbit coupling, which nothing else has, and a glass's lie in the tails of its bands. No energy has vibrations or temperature.", "known_errors": "Against 10 measured activation energies of H₂'s reaction with dangling bonds and of the H's loss, with zero-point terms, HSE06 was 0.35 eV off on average (16% of their size). That missed our marks, but beat predicting no change between like cases. The others' mean misses were: HISS 0.36 eV (17%), r²SCAN 0.39 eV (18%). At the Si and Ge of a channel, its barriers counted from H₂ in the gas were on average 0.33 eV too low (21%), and its energies to free an H atom 0.48 eV too high (18%). Some of the measured barriers count from H₂ dissolved in the oxide, which could move that first error by 0.1 eV (6%) either way. Those are all in Si, SiGe, SiC or SiO₂, and no other material's, passivant's or step's energy was checked. r²SCAN's anharmonic X–H stretches were on average 2.6% from 12 measured ones, some of them on free surfaces. That failed our check, as it did no better between like cases than predicting no change. Against 10 measured levels of dangling bonds at Si and SiC under SiO₂, HSE06 was 0.58 eV off on average (28% of the gap). That failed our check, as it did no better between like cases than predicting no change. On Si its +1/0 levels were on average 0.31 eV too low (28%), and its 0/−1 levels 0.13 eV too high (12%). On SiC those of a C adatom over a second-layer C, which may not be the measured centre, were 2.01 eV too high (62%). Against 46 measured levels of main-group defects in bulk crystals, placed in the middle of such stacks' channels, HSE06 gave a value for 43, and was 0.13 eV off on average (7% of the gap). That missed our marks, but beat predicting no change between like cases. Against 24 measured levels of transition metals placed likewise, HSE06 was 0.18 eV off on average (13% of the gap). That passed our check. Against 9 measured levels in insulators, which are less surely assigned, HSE06 gave a value for 7, and was 0.54 eV off on average (8% of the insulator's calculated gap), mostly too low. That missed our marks, but beat predicting no change between like cases. Against 36 measured valence offsets at insulators, HSE06 was 0.73 eV off on average (36% of their size), mostly too low. That missed our marks, but beat predicting no change between like cases. HSE06's isotropic hyperfine couplings were a median of 22% from 9 measured ones. That missed our marks, but beat predicting no change between like cases. This stack's HSE06 barrier for holes from amorphous InGaZnO₄ into amorphous SiO₂, as a mean over its interfaces, is 0.81 eV (51%) under one laboratory's measurement. A 4×4 k-mesh moved r²SCAN's formation energies of seven defects by up to 0.03 eV (about 1%) in a stack on Si that is 12 Å wide, and a Si vacancy's by 0.18 eV (about 5%) in one of 11 Å. The search for forms had one round unless the method says two, and it can miss a lower one, above all in a glass. After one round, a harder search put some charge over 0.1 eV lower in r²SCAN in 18 of 70 random defects, by 0.55 eV on average (19% of those formation energies) and up to 1.3. After two, a third round did so in 8 of 50 others, by 0.47 eV on average (23% of those formation energies) and up to 1.0. A state with fewer than two unpaired electrons had our DFT code's light search for lower electronic states, and its standard one lowered none of 180 such states. In 139 defects, VASP's r²SCAN levels on the same structures differed by 0.02 eV on average (0.8% of the first layer's HSE06 gap). In 73 cases drawn at random, a wider search from another seed found a passivated form over 0.1 eV lower in r²SCAN for 21, by up to 3.44 eV (74% of its binding energy). In 69 cases, VASP's r²SCAN binding energy on the same structures differed by 0.03 eV on average (0.5%).", "notes": ["Bare: No vacancy was annealed. An ionic glass can close up around an ionised one, so charge +2 may reach lower forms, which would raise its levels. In two bulk cells of amorphous IGZO, anneals gained 0.5 to 0.9 eV, though much of that may have been the glass's own ageing.", "Bare: A level within about 1 eV of an edge of amorphous InGaZnO₄ may be that of a carrier which the glass traps by itself, beside the defect.", "Bare: At a level outside the gap of amorphous InGaZnO₄, one of the two charges would in time give its carrier to those bands. It stays at the defect here, since this thin cell's gap is wider or its own atoms hold it.", "With the passivant: None of the other charges that were tried gave HSE06 a deep level in that range. This cell can't show a shallow level."], "conventions": "Edges, levels and orbitals count from each functional's own valence edge of amorphous InGaZnO₄, where that layer comes nearest to the bare defect. A built-in field makes that edge vary with depth, which moves any energy that changes the charge. A binding energy is what it takes to remove the passivant, and a reaction energy is negative where passivation gives energy off. An energy at an edge or at mid-gap has the Fermi level there in amorphous InGaZnO₄, and each defect in its lowest held charge. Atoms keep their numbers in the clean stack, added ones follow those, and z runs across the layers. Each near atom is at its periodic image nearest the defect, so a bond may cross the cell's edge. An IAO charge is an atom's charge in our DFT code's intrinsic atomic orbitals.", "band_edges_eV": {"HSE06": {"amorphous InGaZnO₄": {"valence": 0.0, "conduction": 2.62}, "amorphous SiO₂": {"valence": -0.37, "conduction": 7.1}}, "HISS": {"amorphous InGaZnO₄": {"valence": 0.0, "conduction": 3.55}, "amorphous SiO₂": {"valence": -0.5, "conduction": 8.04}}, "TASK": {"amorphous InGaZnO₄": {"valence": 0.0, "conduction": 2.47}, "amorphous SiO₂": {"valence": -0.57, "conduction": 7.93}}, "r²SCAN": {"amorphous InGaZnO₄": {"valence": 0.0, "conduction": 1.51}, "amorphous SiO₂": {"valence": -0.38, "conduction": 5.98}}}, "binding_energy_eV": {"against a free H atom and a free F atom": {"with both in charge +2": {"HSE06": 8.17, "HISS": 8.22, "r²SCAN": 8.62}, "at the valence edge": {"HSE06": 8.17, "HISS": 8.22, "r²SCAN": 8.62}, "at mid-gap": {"HSE06": 8.17, "HISS": 8.22, "r²SCAN": 8.62}, "at the conduction edge": {"HSE06": 7.79, "HISS": 7.16, "r²SCAN": 8.47}}}, "reaction_energy_at_mid-gap_eV": {"exchanging atoms with H₂ molecules and F₂ molecules": {"HSE06": -5.13, "HISS": -5.31, "r²SCAN": -5.43}, "from HF": {"HSE06": -2.22, "HISS": -2.27, "r²SCAN": -2.61}}, "effect on the gap of amorphous InGaZnO₄": {"bare, it has a deep level in the gap; with the passivant, it has the charge +2 across the gap, as a fixed charge or an ionised donor": ["HSE06", "HISS", "r²SCAN"]}, "lowest_held_charges_as_the_Fermi_level_rises_through_that_gap": {"bare": {"HSE06": ["+2", "0"], "HISS": ["+2", "0"], "TASK": ["+2", "0"], "r²SCAN": ["+2", "0"]}, "passivated": {"HSE06": ["+2"], "HISS": ["+2"], "r²SCAN": ["+2"]}}, "charge_transition_levels_eV": {"bare": {"+2/+1, which are never the lowest together in HSE06": {"HSE06": 3.03, "HISS": 3.73, "TASK": 2.04, "r²SCAN": 1.91}, "+2/0": {"HSE06": 2.43, "HISS": 3.02, "TASK": 1.57, "r²SCAN": 1.44}, "+1/0, which are never the lowest together in HSE06": {"HSE06": 1.83, "HISS": 2.31, "TASK": 1.1, "r²SCAN": 0.96}}, "passivated": "No deep level was found."}, "agreement_of_the_functionals": {"spread_of_the_binding_energy_at_mid-gap": "0.45 eV, or 6% of HSE06's binding energy", "all_give_the_reaction_with_the_elements_one_sign": true, "all_give_one_effect_on_the_gap": true}, "bare_at_mid-gap_in_HSE06": [{"charge": "+2", "net_spin_moment_mu_B": 0, "atoms": [{"atom": "Ga14", "bonds_angstrom": {"O61": 1.782, "O123": 1.813, "O72": 1.862, "O203": 1.898}, "bond_angles_degrees": [99.3, 101.5, 104.3, 111.2, 115.6, 120.9], "iao_charge": 1.07, "iao_charge_in_the_clean_stack": 1.07}, {"atom": "Zn56", "bonds_angstrom": {"O63": 1.903, "O67": 1.95, "O194": 1.988, "O105": 2.111}, "bond_angles_degrees": [74.8, 80.0, 101.4, 101.7, 153.6, 168.1], "iao_charge": 1.54, "iao_charge_in_the_clean_stack": 1.55}, {"atom": "In36", "bonds_angstrom": {"O209": 2.076, "O66": 2.076, "O243": 2.111, "O63": 2.123, "O85": 2.177}, "iao_charge": 1.26, "iao_charge_in_the_clean_stack": 1.23}, {"atom": "Ga5", "bonds_angstrom": {"O221": 1.842, "O224": 1.861, "O69": 1.887, "O72": 1.909}, "bond_angles_degrees": [92.5, 101.6, 108.8, 109.4, 111.4, 127.2], "iao_charge": 1.08, "iao_charge_in_the_clean_stack": 1.07}, {"atom": "O203", "bonds_angstrom": {"Ga14": 1.898, "Ga9": 1.903, "Zn49": 1.949}, "bond_angles_degrees": [105.9, 114.2, 139.5], "iao_charge": -0.92, "iao_charge_in_the_clean_stack": -0.91}, {"atom": "In25", "bonds_angstrom": {"O188": 2.057, "O83": 2.061, "O202": 2.08, "O123": 2.133, "O184": 2.144}, "iao_charge": 1.19, "iao_charge_in_the_clean_stack": 1.19}], "distances_across_the_defect_angstrom": {"Zn56–In36": 3.42, "Ga14–Zn56": 4.39, "Ga14–In36": 4.82}, "new_bonds_angstrom": {"Ga14–O203": 1.9, "Zn52–O179": 2.27}, "broken_bonds_angstrom": {"Ga5–O203": 2.65, "In25–O203": 2.73}, "largest_move_of_a_host_atom_angstrom": {"within 5 Å": 1.14, "beyond": 0.48}, "included_correction_for_periodic_images_eV": 0.4}], "passivated_in_HSE06": [{"charge": "+2", "net_spin_moment_mu_B": 0, "atoms": [{"atom": "H246", "bonds_angstrom": {"O61": 1.012}, "iao_charge": 0.38}, {"atom": "F247", "bonds_angstrom": {"Ga14": 1.864}, "iao_charge": -0.54}, {"atom": "Ga14", "bonds_angstrom": {"O123": 1.775, "O72": 1.829, "O61": 1.833, "F247": 1.864}, "bond_angles_degrees": [97.8, 99.4, 111.8, 114.0, 114.8, 116.9], "iao_charge": 1.17, "iao_charge_in_the_clean_stack": 1.07}, {"atom": "Zn56", "bonds_angstrom": {"O63": 1.921, "O67": 1.952, "O194": 2.025, "O105": 2.145}, "bond_angles_degrees": [73.1, 78.5, 96.7, 107.4, 149.6, 161.7], "iao_charge": 1.55, "iao_charge_in_the_clean_stack": 1.55}, {"atom": "In36", "bonds_angstrom": {"O209": 2.075, "O243": 2.087, "O63": 2.126, "O66": 2.13, "O85": 2.218}, "iao_charge": 1.26, "iao_charge_in_the_clean_stack": 1.23}, {"atom": "Zn54", "bonds_angstrom": {"O62": 1.961, "O205": 2.038, "O224": 2.076, "O108": 2.104}, "bond_angles_degrees": [81.7, 103.3, 106.6, 116.2, 117.4, 131.3], "iao_charge": 1.51, "iao_charge_in_the_clean_stack": 1.52}, {"atom": "O61", "bonds_angstrom": {"H246": 1.012, "Ga14": 1.833, "Ga11": 1.9}, "bond_angles_degrees": [104.2, 116.3, 134.4], "iao_charge": -0.73, "iao_charge_in_the_clean_stack": -0.92}], "distances_across_the_defect_angstrom": {"Zn56–In36": 3.28, "Ga14–Zn56": 3.43, "Ga14–In36": 3.8}, "new_bonds_angstrom": {"Ga14–F247": 1.86, "Zn54–O108": 2.1, "O61–H246": 1.01}, "broken_bonds_angstrom": {"Zn54–O61": 3.16}, "largest_move_of_a_host_atom_angstrom": {"within 5 Å": 0.7, "beyond": 0.14}, "included_correction_for_periodic_images_eV": 0.33, "near_atoms_angstrom": {"F247": [0.84, -0.21, 0.5], "Ga14": [-0.26, -1.65, 0.06], "H246": [-1.55, 0.2, -0.9], "O61": [-1.73, -0.7, -0.46], "In37": [0.04, 2.59, -0.34], "Zn56": [0.33, 0.68, 2.51], "O128": [-1.39, 1.66, -1.54], "O67": [-0.61, 2.11, 1.57], "O72": [0.71, -2.35, -1.33], "O123": [-0.62, -2.75, 1.41], "O214": [0.95, 0.82, -2.97], "In36": [3.15, -0.48, 1.28], "O63": [2.21, 1.06, 2.41], "Ga11": [-3.51, -0.55, 0.17], "O194": [-1.55, 0.47, 3.23], "O243": [2.02, -1.82, 2.41], "Ga16": [-0.76, 1.51, -3.32], "O65": [-3.51, 1.2, 0.85], "O85": [3.32, -2.33, 0.08], "O209": [4.17, 0.68, -0.11], "O205": [-3.86, 0.33, -1.72], "O105": [0.45, -0.69, 4.16], "In32": [-3.54, 2.34, -1.6], "O224": [-1.84, -2.31, -3.46], "Zn54": [-3.05, -0.63, -3.33], "O62": [-2.05, 0.73, -4.34], "O66": [5.07, -0.44, 2.19], "O108": [-5.08, -0.86, -3.83]}}], "hydrogen's_vibrations_in_r²SCAN": {"charge": "+2", "stretches_with_only_that_bond's_atoms_moving_per_cm": [{"bond": "O61–H246", "length_angstrom": 1.02, "with_H": {"harmonic": 2647}, "with_D": {"harmonic": 1927}}]}, "higher_forms_with_the_passivant": {"charge +2": {"r²SCAN": [{"eV_higher": 0.42, "net_spin_moment_mu_B": 0, "new_bonds_angstrom": {"Ga14–F247": 1.93, "In36–F247": 2.29, "Zn52–O179": 2.12, "Zn54–O108": 2.15, "Zn56–F247": 2.15, "O67–H246": 1.01}, "broken_bonds_angstrom": {"Zn52–O67": 3.28, "Zn54–O61": 3.31}}, {"eV_higher": 0.75, "net_spin_moment_mu_B": 0, "new_bonds_angstrom": {"Ga14–F247": 1.87, "In26–O202": 2.45, "Zn49–O61": 2.11, "Zn54–O108": 2.21, "Zn56–F247": 2.02, "O67–H246": 0.97}, "broken_bonds_angstrom": {"Ga1–O67": 2.91, "In30–O202": 2.93, "Zn54–O61": 2.73}}, {"eV_higher": 1.23, "net_spin_moment_mu_B": 0, "new_bonds_angstrom": {"Ga14–F247": 1.92, "Zn49–O61": 2.11, "Zn54–O108": 2.26, "Zn56–F247": 2.04, "O63–H246": 0.98}, "broken_bonds_angstrom": {"Zn49–O178": 2.71, "Zn54–O61": 2.72}}]}}, "charges_tried_and_not_held_with_the_passivant": {"HSE06": {"+1": "an electron lay in the stack's own empty states, wholly or in part"}, "r²SCAN": {"+1": "an electron lay in the stack's own empty states, wholly or in part"}}, "run_times": ["r²SCAN relaxation in our DFT code, 35 runs (244 to 246 atoms): 102 to 408 s each on 16 vCPUs (AMD EPYC, Intel Xeon, Intel Xeon 6975P-C).", "search of the defect's forms with the learned potential PET-MAD, 4 runs (244 to 246 atoms): 294 to 412 s each on 16 vCPUs (AMD EPYC).", "r²SCAN single point with a search for lower states in our DFT code, 5 runs (244 to 246 atoms): 126 to 544 s each on 16 vCPUs (AMD EPYC, Intel Xeon).", "r²SCAN rough single points on the proposed forms in our DFT code, 7 runs (244 to 246 atoms): 88 to 144 s each on 16 vCPUs (AMD EPYC, Intel Xeon).", "relaxations with a learned potential, and not DFT, 8 runs (244 to 246 atoms): 4 to 17 s each on one shared H100.", "HSE06 relaxation in our DFT code, 4 runs (244 to 245 atoms): 17 to 39 s each on one H200.", "HSE06 single point with a search for lower states in our DFT code, 2 runs (244 to 245 atoms): 38 to 39 s each on one H200.", "HSE06 relaxation in our DFT code (244 atoms): 22 s on one H100.", "HSE06 single point with a search for lower states in our DFT code, 2 runs (244 atoms): 36 to 61 s each on one H100.", "HSE06 relaxation in our DFT code, 2 runs (246 atoms): 929 to 1,513 s each on 16 vCPUs (Intel Xeon).", "HSE06 single point with a search for lower states in our DFT code (246 atoms): 713 s on 32 vCPUs (AMD EPYC).", "HISS single point with a search for lower states in our DFT code, 4 runs (244 to 245 atoms): 51 to 65 s each on one H200.", "TASK single point with a search for lower states in our DFT code, 4 runs (244 to 245 atoms): 119 to 222 s each on 16 vCPUs (AMD EPYC, Intel Xeon).", "HISS single point with a search for lower states in our DFT code (246 atoms): 2,512 s on 32 vCPUs (Intel Xeon).", "r²SCAN displacements of hydrogen in our DFT code (246 atoms): 238 s on 16 vCPUs (AMD EPYC)."]}